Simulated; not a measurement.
{"formula": "BaCu2SnSeS3", "space_group": "P1", "property": "surface energy and band edges", "of": {"face": "(1 1 0)", "terminations": ["S, with S at 0.13 Å and Cu at 0.69 Å beneath it as cut", "SeS, with Cu at 0.74 Å beneath it as cut"]}, "method": {"name": "r²SCAN+rVV10 on a slab, with HSE06 for the band edges that are marked so", "program": "dft", "known_error": "In our tests on ten faces, ionisation energies were on average 0.4 eV off in HSE06 and 0.8 in r²SCAN, and up to 1.1 and 1.7 too low (MgO), and seven faces' affinities 0.3 and 0.4 eV off on average, and up to 0.9 and 1.2; the surface energy is untested."}, "notes": ["The cut breaks 5.9 Ba–S (3.27 to 3.33 Å), 3.9 Cu–S (2.28 to 2.29 Å) and 2.0 Ba–Se (3.29 Å) bonds per nm², for the two new faces together.", "The slab's two sides differ, so its energy and stress are their means, and any pair of numbers is in the order of the terminations.", "The slab is bare and stoichiometric. A learned potential (PET-OMat) chose its cut and starting positions, from which r²SCAN+rVV10 relaxed it, with its middle held. A reconstruction may have been missed.", "The values leave out spin–orbit coupling.", "The remaining notes are on the crystal's structure and ground state.", "r²SCAN+rVV10 puts Cu's and Ag's filled d levels too high, so such a compound's gap is typically 0.6 to 1.1 eV too narrow, and can close."], "caution": "The crystal's structure or ground state is in some doubt; see the notes after the results.", "values": {"mean_surface_energy_J_per_m2": 0.4, "ionisation_energy_eV": [5.36, 5.3], "electron_affinity_eV": [4.24, 4.18], "ionisation_energy_hse06_eV": [5.92, 5.86], "electron_affinity_hse06_eV": [3.95, 3.9], "mean_tensile_surface_stress_averaged_over_directions_N_per_m": 0.5, "outer_atoms_move_out_from_slab_middle_A": [{"S": 0.05}, {"Se": 0.09, "S": -0.01}]}, "structure": {"cell": {"a": 6.273, "b": 6.442, "c": 6.338, "alpha": 60.68, "beta": 60.45, "gamma": 79.04}, "sites": [["Ba", "1a", 0, 0, 0], ["Cu", "1a", 0.1981, 0.6132, 0.6552], ["Cu", "1a", 0.7738, 0.3732, 0.4918], ["Sn", "1a", 0.4936, 0.4932, 0.0094], ["Se", "1a", 0.4927, 0.8483, 0.5853], ["S", "1a", 0.1379, 0.4909, 0.4174], ["S", "1a", 0.5048, 0.1598, 0.9288], ["S", "1a", 0.8502, 0.4955, 0.0648]], "relaxed_in": "r²SCAN+rVV10", "starting_structure": "a calculated one from the Open Quantum Materials Database", "slab": {"atoms": 40, "thickness_A": 18.9, "surface_cell": {"a": 6.34, "b": 8.09, "gamma": 90.4}}}, "ground_state": {"method": "r²SCAN+rVV10", "program": "dft", "energy_above_hull_meV_per_atom": 34, "magnetic_order": "none"}, "notes_on_the_results": {"notes": ["The remaining notes are on the crystal's structure and ground state.", "The crystal's relaxation moved far from the starting structure."]}, "run_times": {"this_property": ["The learned potential PET-OMat, first guess at the structure, which DFT may not use (8 atoms): 8 s on 4 vCPUs (Intel Xeon).", "The learned potential PET-OMat, screening and relaxations of candidate slabs, 3 runs (at most 128 atoms): from 67 s (1 face) to 2.9 min (13 faces) on 16 vCPUs (Intel Xeon), summing to 5.7 min.", "r²SCAN+rVV10 single point, 11 runs: from 7 s (16 atoms, 40 k-points) to 45 s (64 atoms, 8 k-points, cell with vacuum) on 16 vCPUs, summing to 4.8 min.", "r²SCAN+rVV10 single point, 4 runs: from 13 s (8 atoms, 72 k-points) to 47 s (24 atoms, 4 k-points, cell with vacuum) on 4 vCPUs, summing to 1.8 min.", "r²SCAN+rVV10 relaxation in a fixed cell, 6 runs (cell with vacuum): from 17 s (24 atoms, 9 k-points, 5 steps) to 76 s (64 atoms, 6 k-points, 6 steps) on 16 vCPUs, summing to 4.1 min.", "r²SCAN+rVV10 single point with band energies, 3 runs (cell with vacuum): from 54 s (40 atoms, 12 k-points, bands at 20 k-points) to 2.1 min (64 atoms, 8 k-points, bands at 17 k-points) on 16 vCPUs (AMD EPYC), summing to 4.2 min.", "r²SCAN+rVV10 single point with band energies, 2 runs (8 atoms, bands at 1 k-point): 16 s (48 k-points) and 30 s (5×5×5 k-mesh) on 4 vCPUs (Intel Xeon).", "HSE06 single point with band energies (8 atoms, 5×5×5 k-mesh, bands at 4 k-points): 37 s on 16 vCPUs (AMD EPYC).", "HSE06 single point, 3 runs (4 k-points, cell with vacuum): from 31 s (24 atoms) to 2.4 min (48 atoms) on 16 vCPUs, summing to 3.4 min.", "Together these used 6.3 vCPU-hours.", "These runs were for 3 cuts of its faces together."]}}